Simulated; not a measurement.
{"formula": "HfNbB3", "space_group": "Cmcm", "property": "orbital make-up of the electronic states", "method": {"name": "r²SCAN, with Löwdin's projections of the states", "program": "our DFT code", "known_error": "In our tests on 61 crystals, our DFT code and VASP agreed within 0.05 eV on a centre and 1 point on a share nine times in ten, but another choice of orbitals often changes a share by 10 to 60% of itself, and typically moves a centre by 0.1 eV, or by 0.3 for an early metal's d and 0.7 for a metal's p."}, "notes": ["Our DFT code projects the states on free atoms' orbitals, made orthogonal by Löwdin's method, and our own script averages over energy, so counts and shares are approximate.", "A shell's centre is the mean energy of the middle 80% of its filled states, over all its element's atoms, and its marks are the means around their 10% and 90% points. Its count includes its share of the bonds, so a formally empty shell has one too.", "Energies are from the Fermi level, and states are counted down to −17 eV. A shell may have gaps between its marks, so its centre is a mean and needn't be a level. Weight in a distant band can pull a mark far out, and the centre too.", "Densities of states are of both spins, and are converged to about 5%, except beside narrow peaks and in dips. Those at the Fermi level are averaged over about 0.1 eV, so beside a steep edge they take in its tail.", "The rest of the states lies in shells that aren't named, such as most elements' outer s, or in no orbital, as between the atoms. Most metals' empty p shells aren't projected on, so their neighbours' counts and shares take in part of that weight.", "These states are calculated without spin–orbit coupling, which would split Hf 5d."], "structure": {"cell": {"a": 3.389, "b": 19.614, "c": 3.156}, "sites": [["Hf", "4c", 0, 0.0698, 0.25], ["Nb", "4c", 0, 0.796, 0.25], ["B", "4c", 0, 0.3838, 0.25], ["B", "4c", 0, 0.4767, 0.25], ["B", "4c", 0, 0.6654, 0.25]], "relaxed_in": "r²SCAN", "starting_structure": "a calculated one, made by putting other elements into a structure from the Materials Project or the Crystallography Open Database and relaxing it with the learned potential PET-OMat"}, "values": {"filled_shells": {"Hf 5d": {"electrons_per_atom": 3.0, "centre_eV": -4.21, "lower_mark_eV": -10.0, "upper_mark_eV": -1.3}, "Nb 4d": {"electrons_per_atom": 4.1, "centre_eV": -3.07, "lower_mark_eV": -6.9, "upper_mark_eV": -1.0}, "B 2p": {"electrons_per_atom": 2.5, "centre_eV": -4.89, "lower_mark_eV": -9.4, "upper_mark_eV": -2.4}}, "states_at_the_fermi_level_per_eV_per_atom": 0.14, "mean_states_per_eV_per_atom_in_ranges_from_the_fermi_level": {"−1.5 to 0 eV": 0.18, "−0.3 to 0 eV": 0.13, "0 to 0.3 eV": 0.15, "0 to 1.5 eV": 0.23}, "shares_at_the_fermi_level_percent": {"Nb 4d": 53, "Hf 5d": 25, "B 2p": 19, "the rest": 3}, "states_at_the_fermi_level_per_eV_per_atom_of_its_element": {"Hf 5d": 0.18, "Nb 4d": 0.38, "B 2p": 0.046}}, "ground_state": {"method": "r²SCAN", "program": "our DFT code", "energy_above_hull_meV_per_atom": 13, "magnetic_order": "none"}, "notes_on_the_results": {"notes": ["Within 1.5 eV of the Fermi level the density of states, per eV and atom and averaged over about 0.1 eV, is highest (0.33) at the upper end of that range. Within 1.5 eV of the Fermi level it is lowest (0.11) at −0.30 eV."]}, "run_times": {"this_property": ["Our DFT code, r²SCAN single point with density of states (10 atoms, 11×11×11 k-mesh, 8,400-point k-mesh for the density of states): 40 s on 16 vCPUs (AMD EPYC)."]}}